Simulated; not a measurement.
{"material": "Pb(001) on CaMoO₄(001) (scheelite structure)", "family": "metal films on oxides and halides", "design": {"metal": "Pb(001)", "substrate": "CaMoO4(001)"}, "interface": "Pb(001) on CaMoO₄(001) (scheelite structure)", "metal_structure": "fcc", "model": "A clean film on a clean face, at 0 K. It is strained to a common cell with at least six of its atoms to a layer, and never to a smaller one or a multiple of that, even where the two lattices match, so it usually meets the face at many different sites. The work of adhesion is the work to part them, or twice the metal's surface energy if that is less. The contact angle follows from it by the Young–Dupré equation.", "method": "r²SCAN+rVV10 with PAW at 450 eV, in the DFT code. The learned potential PET-MAD searched for the face's reconstruction and the film's placing, and DFT relaxed the lowest that it found, with the ceramic's lower half held and the film's outer layers rigid. There is no dipole correction. Each material's crystal and surface energy, and an insulator's band edges, were calculated once beforehand, and aren't among this design's timed runs.", "check_against_measurements": {"summary": "The work of adhesion was compared with published wetting, mostly read at second hand (Harding 1970, Ogino 1973, Li 1992, Gladkikh 2015, and others). Nearly all is of liquid drops, whose works were divided by 0.78, the median ratio of the liquids' measured tensions to the calculated surface energies. On 46 pairs, changes were 0.73 J/m² off, against 0.84 for predicting none, but changes of substrate alone were no better than predicting none, and Fe, Co and Ni on silica came out about 1 J/m² too low. So the least change is supported only for a change of metal. A single contact angle, fitted to all pairs, does better, at 0.60. Pairs that reacted in the laboratory were left out, though some are allowed here, such as Ti on MgO. The angle was not scored, and the height and the barrier are unchecked. Three pairs that were found later, on Y₂O₃ and BaTiO₃, were missed by 0.4 to 0.6 J/m², and leave those figures nearly as they are. Only 16 of the listed crystals were compared, so the rest are unchecked, as are films of Sb, Bi and compounds.", "properties": {"work of adhesion": {"bar": "missed, with an error in a change of 0.73 J/m² where at most 0.45 was allowed, and 73% of signs right where 80% were needed", "least_change_taken_as_resolved": "0.8 J/m²"}}, "failed": {"a work of adhesion's change between two substrates": "an error in a change of 0.68 J/m², against a bar of 0.45 and 0.60 for predicting no change"}}, "warnings": ["A barrier below about 1 eV may be no barrier at all, since r²SCAN's Fermi level stops near its own conduction edge, which lies up to 0.8 eV below HSE06's.", "There is no Hubbard U, and no spin unless the metal is a magnet, so electrons that pass to the oxide's cations are poorly described."], "work_of_adhesion_J_per_m2": 0.31, "work_to_part_J_per_m2": 0.31, "work_to_part_before_sides_relax_J_per_m2": 0.31, "work_to_part_by_PET_MAD_J_per_m2": 0.22, "given_back_as_sides_relax_J_per_m2": {"film": 0.0, "ceramic": 0.0}, "contact_angle_degrees": 110, "metal_surface_energy_J_per_m2": 0.47, "ceramic_surface_energy_mean_of_both_faces_J_per_m2": 0.72, "first_layer_above_highest_ceramic_atom_angstrom": 2.98, "first_layer_to_nearest_ceramic_atom": {"Pb–O": {"least_angstrom": 3.08, "mean_angstrom": 3.38, "film_atoms": 9, "film_atoms_near_the_least": 6, "near_means_within_angstrom": 0.35}, "Pb–Ca": {"least_angstrom": 4.12, "mean_angstrom": 4.54, "film_atoms": 9, "film_atoms_near_the_least": 4, "near_means_within_angstrom": 0.35}, "Pb–Mo": {"least_angstrom": 4.06, "mean_angstrom": 4.49, "film_atoms": 9, "film_atoms_near_the_least": 3, "near_means_within_angstrom": 0.35}}, "in_the_top_angstrom_of_a_cell_of_the_bare_face": "2 O and 1 Mo", "area_angstrom2": 108.2, "film_principal_strains": [-0.01, -0.01], "angle_as_laid_between_film_shortest_in_plane_bond_and_face_shortest_repeat_degrees": 0.0, "k_mesh": [3, 3, 1], "electron_barrier_with_HSE06_edges_eV": 0.52, "ceramic_HSE06_gap_on_its_mesh_eV": 4.86, "barrier_range_over_the_middle_atoms_eV": 0.09, "barrier_definition": "The bulk's HSE06 conduction edge, lined up on the electrostatic potential at the slab's middle atoms, less the slab's r²SCAN+rVV10 Fermi level. The range is the span of those atoms' line-ups. That span is between single sites of a thin, relaxed slab, and isn't the mean's error. In 173 test designs the innermost atoms alone moved the mean by at most about 0.25 eV.", "bulk_HSE06_and_r2SCAN_edges_seconds_on_16_CPUs": 61, "crystals": ["CaMoO₄ is indexed in I41/a, with a = 5.202 Å, c = 11.306 Å, as DFT relaxed it. It started from the Crystallography Open Database's entry 1570754, which PET-MAD relaxed first."], "structure_relaxed_by_PET_MAD": {"cell_angstrom": [[10.404, 0.0, 0.0], [0.0, 10.404, 0.0], [0.0, 0.0, 32.065]], "elements": ["O", "O", "O", "O", "O", "O", "O", "O", "Ca", "Ca", "Ca", "Ca", "Mo", "Mo", "Mo", "Mo", "O", "O", "O", "O", "O", "O", "O", "O", "O", "O", "O", "O", "O", "O", "O", "O", "Ca", "Ca", "Ca", "Ca", "Mo", "Mo", "Mo", "Mo", "O", "O", "O", "O", "O", "O", "O", "O", "O", "O", "O", "O", "O", "O", "O", "O", "Ca", "Ca", "Ca", "Ca", "Mo", "Mo", "Mo", "Mo", "O", "O", "O", "O", "O", "O", "O", "O", "O", "O", "O", "O", "O", "O", "O", "O", "Ca", "Ca", "Ca", "Ca", "Mo", "Mo", "Mo", "Mo", "O", "O", "O", "O", "O", "O", "O", "O", "Pb", "Pb", "Pb", "Pb", "Pb", "Pb", "Pb", "Pb", "Pb", "Pb", "Pb", "Pb", "Pb", "Pb", "Pb", "Pb", "Pb", "Pb", "Pb", "Pb", "Pb", "Pb", "Pb", "Pb", "Pb", "Pb", "Pb", "Pb", "Pb", "Pb", "Pb", "Pb", "Pb", "Pb", "Pb", "Pb"], "positions_angstrom": [[0.867, 3.76, 5.501], [0.867, 8.962, 5.501], [6.069, 3.76, 5.501], [6.069, 8.962, 5.501], [4.338, 1.443, 5.5], [4.338, 6.645, 5.5], [9.54, 1.443, 5.5], [9.54, 6.645, 5.5], [2.602, -0.0, 6.517], [2.602, 5.202, 6.517], [7.804, -0.0, 6.517], [7.804, 5.202, 6.517], [0.002, 2.601, 6.484], [0.002, 7.803, 6.484], [5.204, 2.601, 6.484], [5.204, 7.803, 6.484], [3.912, 3.489, 7.385], [3.912, 8.691, 7.385], [9.114, 3.489, 7.385], [9.114, 8.691, 7.385], [1.293, 1.712, 7.385], [1.293, 6.914, 7.385], [6.495, 1.712, 7.385], [6.495, 6.914, 7.385], [1.252, 4.361, 8.304], [1.252, 9.563, 8.304], [6.454, 4.361, 8.304], [6.454, 9.563, 8.304], [3.952, 0.84, 8.304], [3.952, 6.042, 8.304], [9.154, 0.84, 8.304], [9.154, 6.042, 8.304], [2.602, 2.601, 9.239], [2.602, 7.803, 9.239], [7.804, 2.601, 9.239], [7.804, 7.803, 9.239], [0.001, 10.404, 9.254], [0.001, 5.202, 9.254], [5.203, 10.404, 9.254], [5.203, 5.202, 9.254], [4.408, 3.94, 10.218], [4.408, 9.142, 10.218], [9.61, 3.94, 10.218], [9.61, 9.142, 10.218], [0.794, 1.262, 10.218], [0.794, 6.464, 10.218], [5.996, 1.262, 10.218], [5.996, 6.464, 10.218], [3.401, 1.259, 11.187], [3.401, 6.461, 11.189], [8.605, 1.254, 11.184], [8.603, 6.458, 11.188], [1.803, 3.944, 11.182], [1.804, 9.145, 11.189], [7.001, 3.946, 11.185], [7.004, 9.146, 11.19], [0.003, 2.597, 12.087], [0.003, 7.8, 12.088], [5.201, 2.598, 12.09], [5.2, 7.8, 12.092], [2.607, 10.402, 12.136], [2.601, 5.199, 12.134], [7.808, 10.402, 12.136], [7.801, 5.201, 12.136], [3.854, 4.36, 13.096], [3.862, 9.562, 13.095], [9.05, 4.354, 13.098], [9.055, 9.555, 13.1], [1.356, 0.839, 13.102], [1.35, 6.042, 13.096], [6.559, 0.841, 13.103], [6.554, 6.046, 13.103], [1.314, 3.472, 14.052], [1.318, 8.666, 14.074], [6.505, 3.466, 14.058], [6.508, 8.662, 14.073], [3.891, 1.727, 14.07], [3.891, 6.935, 14.082], [9.107, 1.729, 14.048], [9.103, 6.935, 14.06], [0.005, 10.403, 14.839], [-0.0, 5.197, 14.834], [5.204, 10.403, 14.842], [5.198, 5.195, 14.843], [2.598, 2.603, 14.954], [2.602, 7.8, 14.976], [7.809, 2.598, 14.933], [7.809, 7.798, 14.952], [1.723, 1.447, 15.966], [1.734, 6.623, 15.968], [6.97, 1.43, 15.953], [6.973, 6.619, 15.966], [3.454, 3.771, 15.958], [3.464, 8.98, 15.969], [8.659, 3.763, 15.949], [8.662, 8.974, 15.964], [11.502, 12.767, 18.844], [11.489, 9.32, 18.887], [11.505, 16.247, 18.828], [8.038, 12.794, 18.884], [8.048, 9.324, 18.795], [8.03, 16.276, 18.799], [14.965, 12.794, 18.868], [14.97, 9.326, 18.838], [14.962, 16.268, 18.891], [13.227, 14.515, 21.248], [13.246, 11.054, 21.246], [13.236, 7.585, 21.23], [9.77, 14.526, 21.258], [9.764, 11.051, 21.268], [9.76, 7.572, 21.236], [6.307, 14.534, 21.251], [6.305, 11.053, 21.26], [6.316, 7.601, 21.235], [11.502, 12.799, 24.088], [11.502, 9.331, 24.088], [11.502, 16.267, 24.088], [8.034, 12.799, 24.088], [8.034, 9.331, 24.088], [8.034, 16.267, 24.088], [14.97, 12.799, 24.088], [14.97, 9.331, 24.088], [14.97, 16.267, 24.088], [13.236, 14.533, 26.565], [13.236, 11.065, 26.565], [13.236, 7.597, 26.565], [9.768, 14.533, 26.565], [9.768, 11.065, 26.565], [9.768, 7.597, 26.565], [6.3, 14.533, 26.565], [6.3, 11.065, 26.565], [6.3, 7.597, 26.565]]}, "structure_relaxed_by_DFT": {"cell_angstrom": [[10.404, 0.0, 0.0], [0.0, 10.404, 0.0], [0.0, 0.0, 32.065]], "elements": ["O", "O", "O", "O", "O", "O", "O", "O", "Ca", "Ca", "Ca", "Ca", "Mo", "Mo", "Mo", "Mo", "O", "O", "O", "O", "O", "O", "O", "O", "O", "O", "O", "O", "O", "O", "O", "O", "Ca", "Ca", "Ca", "Ca", "Mo", "Mo", "Mo", "Mo", "O", "O", "O", "O", "O", "O", "O", "O", "O", "O", "O", "O", "O", "O", "O", "O", "Ca", "Ca", "Ca", "Ca", "Mo", "Mo", "Mo", "Mo", "O", "O", "O", "O", "O", "O", "O", "O", "O", "O", "O", "O", "O", "O", "O", "O", "Ca", "Ca", "Ca", "Ca", "Mo", "Mo", "Mo", "Mo", "O", "O", "O", "O", "O", "O", "O", "O", "Pb", "Pb", "Pb", "Pb", "Pb", "Pb", "Pb", "Pb", "Pb", "Pb", "Pb", "Pb", "Pb", "Pb", "Pb", "Pb", "Pb", "Pb", "Pb", "Pb", "Pb", "Pb", "Pb", "Pb", "Pb", "Pb", "Pb", "Pb", "Pb", "Pb", "Pb", "Pb", "Pb", "Pb", "Pb", "Pb"], "positions_angstrom": [[0.867, 3.76, 5.501], [0.867, 8.962, 5.501], [6.069, 3.76, 5.501], [6.069, 8.962, 5.501], [4.338, 1.443, 5.5], [4.338, 6.645, 5.5], [9.54, 1.443, 5.5], [9.54, 6.645, 5.5], [2.602, -0.0, 6.517], [2.602, 5.202, 6.517], [7.804, -0.0, 6.517], [7.804, 5.202, 6.517], [0.002, 2.601, 6.484], [0.002, 7.803, 6.484], [5.204, 2.601, 6.484], [5.204, 7.803, 6.484], [3.912, 3.489, 7.385], [3.912, 8.691, 7.385], [9.114, 3.489, 7.385], [9.114, 8.691, 7.385], [1.293, 1.712, 7.385], [1.293, 6.914, 7.385], [6.495, 1.712, 7.385], [6.495, 6.914, 7.385], [1.252, 4.361, 8.304], [1.252, 9.563, 8.304], [6.454, 4.361, 8.304], [6.454, 9.563, 8.304], [3.952, 0.84, 8.304], [3.952, 6.042, 8.304], [9.154, 0.84, 8.304], [9.154, 6.042, 8.304], [2.602, 2.601, 9.239], [2.602, 7.803, 9.239], [7.804, 2.601, 9.239], [7.804, 7.803, 9.239], [0.001, 10.404, 9.254], [0.001, 5.202, 9.254], [5.203, 10.404, 9.254], [5.203, 5.202, 9.254], [4.408, 3.94, 10.218], [4.408, 9.142, 10.218], [9.61, 3.94, 10.218], [9.61, 9.142, 10.218], [0.794, 1.262, 10.218], [0.794, 6.464, 10.218], [5.996, 1.262, 10.218], [5.996, 6.464, 10.218], [3.403, 1.244, 11.14], [3.402, 6.445, 11.143], [8.605, 1.241, 11.138], [8.604, 6.442, 11.14], [1.8, 3.955, 11.141], [1.801, 9.161, 11.139], [7.0, 3.96, 11.14], [7.001, 9.162, 11.142], [0.0, 2.599, 12.102], [0.002, 7.802, 12.1], [5.201, 2.602, 12.103], [5.201, 7.803, 12.105], [2.602, 10.404, 12.118], [2.6, 5.2, 12.118], [7.804, 10.404, 12.118], [7.802, 5.202, 12.119], [3.849, 4.348, 13.07], [3.855, 9.552, 13.063], [9.05, 4.342, 13.066], [9.052, 9.545, 13.065], [1.354, 0.856, 13.066], [1.349, 6.052, 13.064], [6.556, 0.858, 13.066], [6.553, 6.059, 13.067], [1.304, 3.49, 13.979], [1.311, 8.693, 13.961], [6.504, 3.494, 13.966], [6.507, 8.695, 13.966], [3.897, 1.712, 13.973], [3.899, 6.916, 13.978], [9.1, 1.705, 13.96], [9.099, 6.909, 13.958], [0.005, 10.402, 14.851], [-0.003, 5.2, 14.851], [5.204, 10.407, 14.854], [5.202, 5.204, 14.862], [2.602, 2.602, 14.863], [2.6, 7.806, 14.86], [7.803, 2.599, 14.844], [7.807, 7.803, 14.845], [1.744, 1.449, 15.873], [1.737, 6.649, 15.856], [6.956, 1.447, 15.858], [6.962, 6.649, 15.858], [3.454, 3.752, 15.871], [3.448, 8.969, 15.86], [8.655, 3.746, 15.86], [8.665, 8.958, 15.852], [11.476, 12.785, 18.792], [11.457, 9.344, 18.875], [11.462, 16.234, 18.857], [8.056, 12.785, 18.886], [8.037, 9.348, 18.839], [8.044, 16.257, 18.835], [15.002, 12.793, 18.836], [15.012, 9.348, 18.856], [14.997, 16.257, 18.888], [13.235, 14.519, 21.136], [13.232, 11.067, 21.131], [13.233, 7.596, 21.14], [9.766, 14.521, 21.193], [9.773, 11.066, 21.211], [9.759, 7.592, 21.176], [6.308, 14.53, 21.199], [6.308, 11.069, 21.197], [6.307, 7.594, 21.175], [11.503, 12.794, 23.853], [11.503, 9.326, 23.853], [11.503, 16.262, 23.853], [8.035, 12.794, 23.853], [8.035, 9.326, 23.853], [8.035, 16.262, 23.853], [14.971, 12.794, 23.853], [14.971, 9.326, 23.853], [14.971, 16.262, 23.853], [13.237, 14.528, 26.33], [13.237, 11.06, 26.33], [13.237, 7.592, 26.33], [9.769, 14.528, 26.33], [9.769, 11.06, 26.33], [9.769, 7.592, 26.33], [6.301, 14.528, 26.33], [6.301, 11.06, 26.33], [6.301, 7.592, 26.33]]}, "run_times": ["search of a film's placings with PET-MAD (132 atoms): 95 s on 16 vCPUs (AMD EPYC).", "r²SCAN+rVV10 relaxation of a slab, 5 runs (36 to 132 atoms): 49 to 478 s each on 16 vCPUs (AMD EPYC, Intel Xeon).", "r²SCAN+rVV10 levels of a slab (132 atoms): 99 s on 16 vCPUs (AMD EPYC)."]}